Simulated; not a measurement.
{"formula": "Na6UO6", "space_group": "R-3", "property": "refractive index and optical absorption", "method": {"name": "r²SCAN by independent particles, moved to HSE06's gap, without excitons, local fields, phonons or spin–orbit coupling", "program": "dft", "known_error": "In our tests on 54 crystals with direct gaps over 1.2 eV, it missed the refractive index measured below the gap by 3% on average, while Abbe numbers were about a quarter too high, and absorption near the edge was often only half the measured."}, "notes": ["The onsets share the error of HSE06's gap. In our three tests on gaps that end in an empty f level, HSE06 without spin–orbit coupling lay 0 to 1.1 eV above the measured optical gap.", "Coordinates of k are in the reciprocal axes of the conventional cell.", "The remaining notes are on the crystal's structure and ground state.", "Where empty 5f levels set the gap, that in r²SCAN can be far narrower than a hybrid functional's, and we haven't tested it against measurement.", "With spin–orbit coupling a gap in r²SCAN is usually too narrow, so it needn't be nearer the real one than the gap without."], "caution": "Some of these results are doubtful; see the notes after them.", "structure": {"cell": {"a": 9.054, "c": 7.691}, "sites": [["Na", "18f", 0.0411, 0.2602, 0.6692], ["U", "3a", 0, 0, 0], ["O", "18f", 0.0486, 0.2091, 0.1592]], "relaxed_in": "r²SCAN", "starting_structure": "a guess, made by putting other elements into another crystal's structure, and relaxing or resizing it with learned potentials"}, "values": {"refractive_index_at_long_wavelengths": 1.73, "electronic_permittivity": 2.98, "refractive_index_at_589_nm": 1.76, "refractive_index_at_589_nm_by_polarisation": {"across c": 1.75, "along c": 1.77}, "birefringence_at_long_wavelengths": 0.016, "birefringence_at_589_nm": 0.017, "abbe_number": 29, "onset_of_direct_absorption_at_1_per_μm_eV": 4.38, "onset_above_band_gap_eV": 0.16, "onset_of_direct_absorption_at_10_per_μm_eV": 5.19, "direct_absorption_at_589_nm_per_μm": 0, "efficiency_of_an_ideal_solar_cell_0.5_μm_thick_by_direct_absorption_percent": 0.0}, "ground_state": {"method": "r²SCAN", "program": "dft", "energy_above_hull_meV_per_atom": 0, "magnetic_order": "none"}, "notes_on_the_results": {"notes": ["Every transition is moved up by 1.67 eV, which makes the least direct gap 4.25 eV, as in HSE06. The band gap in HSE06 is 4.22 eV, and without phonons nothing is absorbed between the two.", "The transition across r²SCAN's least direct gap, at the zone-boundary point k = (0.5, 0.5, 0), is forbidden or nearly so: its Kane energy 2|p|²/m is under 0.01 eV. No transition at that point up to 3.0 eV higher has a mean Kane energy of 1 eV.", "Some polarisation reaches 1 per μm at 4.36 eV, and at 4.73 eV all of them do, a spread of 0.36 eV. By axis, it is first reached at 4.36 eV across c and 4.73 eV along c. In between, the strongest absorption falls back to 0.72 per μm, at 4.60 eV.", "Up to 11 eV, the mean ε₂, smoothed by 0.1 eV, has peaks of 4.7 at 5.5 eV, 3.4 at 6.9 eV, 5.1 at 7.8 eV and 3.7 at 8.8 eV.", "With an empty 5f shell, the real absorption can begin far under HSE06's gap. UO₃'s begins about 1 eV under it (Wei et al., Chem. Sci. 16, 6744, 2025), and uranyl salts absorb from 2.5 eV (Skrodzki et al., Sci. Rep. 8, 11629, 2018), though our HSE06 gives UO₂F₂ a gap of 5.0 eV. If p, d or f levels of uranium form a band edge, spin–orbit coupling mixes them, which can brighten a weak or forbidden transition, though not one that parity forbids, and can shrink the spread between polarisations. r²SCAN misplaces the f levels of uranium, so the transitions from or to them are unreliable.", "Spin–orbit coupling, which is left out, narrows the least direct gap by 0.34 eV, and may move the onsets by as much."]}, "run_times": {"this_property": ["HSE06 single point (13 atoms, 4×4×4 k-mesh): 17 s on 16 vCPUs (AMD EPYC).", "r²SCAN single point with independent-particle optics (13 atoms, 100 k-points, 104 bands, k·p interpolation between the k-points): 65 s on 4 vCPUs (Intel Xeon).", "r²SCAN single point with independent-particle optics (13 atoms, 100 k-points, 1 k-point for the optics, 33 empty bands): 19 s on 4 vCPUs (Intel Xeon).", "Together these used 10 vCPU-minutes."]}}